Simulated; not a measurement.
{"series": "The size of Co on a site of Si in metals", "what_changes": "the host", "about": "These values are gathered from the members' own records, and the series may have further members that aren't given here. A pair of members is compared in the methods that have both. The methods disagree on it if two put it in opposite orders, each by more than any stated margin, and it's otherwise too close to tell if one is within that margin. Signs are counted likewise. A percentage is null where the mean size is within the margin. Agreement between methods doesn't show that they're right.", "quantities": [{"quantity": "the relaxation volume, in Å³", "methods_and_checks": ["Plane-wave PAW DFT, from supercells' stresses, with each method on its own lattice. On about 4×4×4 k-points the main method (PBEsol, or RPBE in Fe, Co and Ni) missed 63 measured volumes of solutes and vacancies in elemental metals by just over 25% of their mean size on average, with every clear sign right, which narrowly fails a mark that was set beforehand. It was worst in iron and for both vacancies that were checked, whose contractions came out about twice the measured ones. No compound was checked. The series' departures from straight lines depend on the k-mesh, and are unsure."], "members": [{"member": "B20 CoSi", "PBEsol": 1.1, "r²SCAN": 2.8, "RPBE": 1.9}, {"member": "fluorite-type CoSi2", "PBEsol": -0.9, "r²SCAN": 0.3, "RPBE": 0.0}], "agreement": {"margin": 0.7, "all methods": {"on_each_member's_sign": {"agree": 1, "disagree": 0, "too_close_to_tell": 1}, "on_each_pair's_order": {"agree": 1, "disagree": 0}}, "r²SCAN against PBEsol": {"on_each_member's_sign": {"agree": 1, "disagree": 0, "too_close_to_tell": 1}, "on_each_pair's_order": {"agree": 1, "disagree": 0}, "mean_difference": 1.45, "mean_absolute_difference_as_percent_of_the_mean_size": 145.0, "mean_absolute_difference_in_changes_between_members_as_percent_of_their_mean_size": 25.0}, "RPBE against PBEsol": {"on_each_member's_sign": {"agree": 1, "disagree": 0, "too_close_to_tell": 1}, "on_each_pair's_order": {"agree": 1, "disagree": 0}, "mean_difference": 0.85, "mean_absolute_difference_as_percent_of_the_mean_size": 85.0, "mean_absolute_difference_in_changes_between_members_as_percent_of_their_mean_size": 5.0}}}]}